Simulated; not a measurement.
{"formula": "Sc7Pt2Se2", "space_group": "Imm2", "property": "magnetic moments under pressure", "method": {"name": "r²SCAN, from cells of slightly less and more volume with the shape and atoms relaxed, at 0 K", "program": "dft", "known_error": "In our tests of r²SCAN on three strongly magnetic metals, the net moment's fall with pressure was within 12% of the measured one in two of them, but three times too small in YFe₂, and in 29 crystals whose d ln m/d ln V was 1 or more, another meta-GGA found no magnetic order in half, and typically differed by a factor of two in the rest."}, "notes": ["The values leave out spin–orbit coupling."], "caution": "The crystal's structure or ground state is in some doubt; see the notes after the results.", "values": {"log_moment_slope_with_log_volume": 5.86, "hydrostatic_bulk_modulus_GPa": 88.7}, "structure": {"cell": {"a": 3.695, "b": 14.064, "c": 8.759}, "sites": [["Sc", "2a", 0, 0, 0], ["Sc", "4d", 0, 0.122, 0.4076], ["Sc", "4d", 0, 0.3185, 0.6233], ["Sc", "4d", 0, 0.3638, 0.2563], ["Pt", "4d", 0, 0.2376, 0.9252], ["Se", "2a", 0, 0, 0.6559], ["Se", "2b", 0, 0.5, 0.7532]], "relaxed_in": "r²SCAN", "starting_structure": "a guess, made by putting other elements into another crystal's structure, and relaxing or resizing it with learned potentials"}, "ground_state": {"method": "r²SCAN", "program": "dft", "energy_above_hull_meV_per_atom": 0, "magnetic_order": "ferromagnetic", "kind_of_order_is_decided_in_this_method": false}, "notes_on_the_results": {"notes": ["With 2% less and more volume (steps of 0.02 in ln V), and the shape and atoms relaxed, in the same magnetic order, the pressure changes by +1.85 and −1.70 GPa, which is a bulk modulus of 88.7 GPa. Each 1% of volume changes a by 0.26%, b by 0.27% and c by 0.47%.", "The integral of the spin density's size, which is 0.08 μB per atom, changes by −11.74% when squeezed and by +11.71% when stretched, so d ln m/d ln V is 5.86. The net moment changes by −0.085 and +0.083 μB per formula unit.", "The remaining notes are on the crystal's structure and ground state.", "The magnetic order is undecided, since the lowest states are too close to rank with confidence. DFT often gives a metal weak moments that the real one lacks, so this one's may not be real."]}, "run_times": {"this_property": ["r²SCAN relaxation in a fixed cell, 6 runs (11 atoms, 432 k-points, spin-polarised): from 66 s (2 steps) to 4.0 min (3 steps) on 16 vCPUs (Intel Xeon), summing to 17 min."]}}